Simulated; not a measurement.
{"material": "amorphous Al₀.₉Er₀.₁O₁.₅ on GaN", "family": "amorphous insulators on GaN and silicon carbide", "design": {"channel": "GaN", "host": "Al", "guest": "Er", "share": 0.1, "nitrogen": 0}, "what": "one cell of amorphous Al₀.₉Er₀.₁O₁.₅", "formula": "Al43Er5O72", "method": "Quenched from the melt with the learned potential PET-MAD, which also gave the vibrations, and relaxed with its cell in r²SCAN (our DFT code). The gap with vibrations is from one snapshot, so its difference from the gap at rest is noisy. A gap is at Γ. It passes over one filled level for every 20 anions, and up to as many empty ones that are spread over fewer than ten atoms. Our DFT code is version 0.2.0, and VASP is version 6.6.1, in our patched build r10. PET-MAD gives forces in two ways, as the gradient of its energy and by a quicker direct prediction, which needn't agree with it. This cell was quenched with the gradient, and the glasses in the method's own check against measurements with the direct forces. The optical permittivity is from r²SCAN in VASP.", "check_against_measurements": {"summary": "Barriers for holes were compared with 18 photoemission values from three groups, mostly of simple oxides on GaN. A change of insulator within one group's values was 0.63 eV off, against 1.03 eV for predicting no change, but among the metal oxides alone it was hardly better than predicting no change. Barriers for electrons failed the same check (1.6 eV off, no better than no change), and oxynitrides, the interface's own dipole and the other properties are unchecked.", "properties": {"barrier for holes": {"bar": "missed, with an error in a change of 0.63 eV, where 0.5 was allowed and predicting no change gives 1.03", "least_change_taken_as_resolved": "0.65 eV"}}, "failed": {"barrier for electrons": "an error in a change of 1.63 eV, against a bar of 0.50 and 1.60 for predicting no change"}}, "known_limit": "Against 12 measured cases on GaN and SiC, ten of this method's conduction edges were within about 0.8 eV, as often high as low. MgO's was about 3 eV too low, and that of an oxide of Al and Ti 1.5 eV too high. So a change in the barrier for electrons between insulators was no better than predicting none. Where our DFT code holds a lanthanide's 4f shell in the core, it uses pslibrary's PAW files with an added f projector. That projector was set by agreement with VASP, so a repeat in VASP isn't wholly independent.", "caveats": ["The learned potential treated Er as Y. DFT has Er with its 4f shell in the core, so the edges leave out any 4f levels.", "By our own rule, a cell is partly crystallised if its cations' strongest Bragg peak is over half a perfect crystal's. Glassy ones have 0.15 to 0.4 of it, and some lie between.", "The hybrid's gaps of these glasses can miss those of real films by about 2 eV either way. Silica's is 9.9 eV against a measured 8.9 (Afanas'ev and Stesmans, 2000), and MgO's barriers on GaN are 2.3 eV for holes and 0.1 for electrons, against a measured 1.2 and 2.8 (Supardan and colleagues, 2019)."], "quench_ps": 13.8, "partly_crystallised": false, "density_g_cm3": 3.792, "optical_permittivity_zz": 2.84, "gap_ev": {"r2scan": 4.438, "hse06": 5.514, "dielectric_dependent_pbe0": 7.267, "dielectric_dependent_pbe0_with_vibrations": 7.165}, "cations": {"Al": {"anions_around": 4.628, "median_bond_angstrom": 1.813}, "Er": {"anions_around": 6.6, "median_bond_angstrom": 2.283}}, "largest_force_left_ev_angstrom": 0.051, "structure_from_learned_potential": {"lattice_angstrom": [[11.183, 0.0, 0.0], [0.0, 11.183, 0.0], [0.0, 0.0, 11.183]], "sites_fractional": [["O", 0.8057, 0.116, 0.1835], ["Al", 0.5197, 0.4274, 0.5918], ["Al", 0.7328, 0.3184, 0.6789], ["Al", 0.3373, 0.8741, 0.9504], ["Al", 0.4448, 0.8395, 0.4364], ["O", 0.7649, 0.7005, 0.6857], ["O", 0.1521, 0.3221, 0.9285], ["O", 0.377, 0.9159, 0.5457], ["O", 0.8228, 0.2925, 0.5328], ["Al", 0.0818, 0.1859, 0.9527], ["O", 0.8805, 0.9973, 0.7183], ["Al", 0.9851, 0.4663, 0.118], ["O", 0.2653, 0.5166, 0.8424], ["O", 0.8694, 0.5549, 0.1756], ["Al", 0.1106, 0.4581, 0.8423], ["Al", 0.4239, 0.3839, 0.3745], ["O", 0.6196, 0.0547, 0.548], ["Al", 0.0633, 0.8627, 0.0603], ["O", 0.8929, 0.3069, 0.7456], ["Al", 0.8089, 0.4635, 0.4808], ["O", 0.4619, 0.9342, 0.0289], ["O", 0.6008, 0.8457, 0.4173], ["O", 0.9982, 0.1556, 0.599], ["O", 0.6235, 0.953, 0.8025], ["O", 0.451, 0.0951, 0.7165], ["O", 0.6255, 0.5219, 0.2159], ["Al", 0.7034, 0.9592, 0.4519], ["O", 0.0878, 0.4379, 0.237], ["Al", 0.2536, 0.4262, 0.2176], ["O", 0.2009, 0.5751, 0.5593], ["O", 0.7105, 0.4947, 0.0204], ["O", 0.5868, 0.6427, 0.847], ["Al", 0.7723, 0.6363, 0.0825], ["O", 0.7996, 0.3862, 0.3403], ["O", 0.6342, 0.9769, 0.2135], ["O", 0.5839, 0.2799, 0.6035], ["O", 0.9034, 0.1817, 0.9449], ["O", 0.9955, 0.8416, 0.8937], ["Al", 0.5982, 0.9874, 0.9548], ["Al", 0.4776, 0.9632, 0.1861], ["O", 0.0976, 0.7055, 0.0458], ["O", 0.7075, 0.4711, 0.6104], ["Al", 0.5644, 0.1878, 0.4756], ["Al", 0.0936, 0.3054, 0.3285], ["Al", 0.5992, 0.5042, 0.9138], ["Er", 0.6151, 0.6513, 0.351], ["Al", 0.9163, 0.1897, 0.1095], ["Al", 0.7635, 0.8947, 0.1453], ["Al", 0.815, 0.2241, 0.3812], ["O", 0.4146, 0.3955, 0.2206], ["O", 0.4233, 0.6832, 0.4272], ["O", 0.8431, 0.6876, 0.9529], ["O", 0.0479, 0.9658, 0.491], ["Al", 0.9792, 0.3222, 0.6086], ["O", 0.1897, 0.9301, 0.9594], ["O", 0.0626, 0.1344, 0.1022], ["Al", 0.9109, 0.0134, 0.5612], ["Al", 0.2398, 0.6406, 0.0778], ["O", 0.6548, 0.1895, 0.3488], ["O", 0.2299, 0.2714, 0.2533], ["O", 0.2842, 0.4638, 0.3886], ["O", 0.8819, 0.3423, 0.1088], ["Al", 0.3367, 0.9777, 0.6789], ["Al", 0.3596, 0.2262, 0.7122], ["O", 0.7136, 0.7466, 0.1807], ["Al", 0.1, 0.9388, 0.8232], ["Al", 0.2759, 0.6259, 0.4182], ["O", 0.1498, 0.898, 0.1946], ["O", 0.4369, 0.1089, 0.2151], ["O", 0.8314, 0.0628, 0.4256], ["O", 0.7258, 0.9083, 0.9963], ["Er", 0.7277, 0.2784, 0.9489], ["O", 0.112, 0.3992, 0.6869], ["Al", 0.5374, 0.4226, 0.1336], ["O", 0.7822, 0.6224, 0.4471], ["Al", 0.0518, 0.5789, 0.6255], ["Al", 0.9087, 0.1449, 0.7805], ["O", 0.6554, 0.403, 0.8091], ["Er", 0.3857, 0.6636, 0.7912], ["Er", 0.0185, 0.0199, 0.2854], ["O", 0.3904, 0.8763, 0.2852], ["O", 0.2582, 0.4838, 0.0718], ["Al", 0.7616, 0.4276, 0.1932], ["O", 0.6481, 0.3084, 0.1431], ["Al", 0.1154, 0.8347, 0.5479], ["Al", 0.6446, 0.1456, 0.1855], ["O", 0.0666, 0.0933, 0.8275], ["Al", 0.3233, 0.1573, 0.3102], ["O", 0.5019, 0.569, 0.6577], ["Al", 0.6541, 0.5918, 0.7049], ["O", 0.8172, 0.8764, 0.525], ["O", 0.9539, 0.4781, 0.5495], ["O", 0.9698, 0.2142, 0.3178], ["O", 0.3711, 0.2811, 0.8531], ["Al", 0.8415, 0.7254, 0.5497], ["O", 0.1993, 0.774, 0.4266], ["O", 0.2586, 0.6599, 0.2382], ["Al", 0.2219, 0.4132, 0.5642], ["O", 0.4205, 0.2302, 0.4182], ["O", 0.047, 0.6047, 0.7805], ["O", 0.3638, 0.3614, 0.6132], ["O", 0.2507, 0.1229, 0.6439], ["Al", 0.2444, 0.8137, 0.2789], ["O", 0.018, 0.5056, 0.9705], ["O", 0.1287, 0.302, 0.4859], ["Al", 0.3175, 0.3981, 0.9382], ["O", 0.202, 0.0865, 0.3834], ["O", 0.001, 0.7234, 0.5712], ["Al", 0.6066, 0.0753, 0.7075], ["O", 0.9262, 0.8994, 0.1485], ["O", 0.618, 0.1291, 0.0167], ["O", 0.5376, 0.4595, 0.4395], ["Al", 0.1424, 0.125, 0.5288], ["O", 0.3699, 0.8679, 0.7972], ["Er", 0.7956, 0.8427, 0.8283], ["Al", 0.9963, 0.6626, 0.9231], ["O", 0.1682, 0.8928, 0.687], ["O", 0.7206, 0.1742, 0.7637], ["O", 0.4746, 0.4483, 0.9904], ["O", 0.3388, 0.7203, 0.9858]]}, "structure_after_r2scan": {"lattice_angstrom": [[10.91, -0.318, 0.296], [-0.318, 11.034, -0.093], [0.296, -0.093, 11.473]], "sites_fractional": [["O", 0.8084, 0.0857, 0.188], ["Al", 0.5203, 0.4397, 0.5754], ["Al", 0.7132, 0.3145, 0.6707], ["Al", 0.3405, 0.8767, 0.9317], ["Al", 0.4352, 0.849, 0.4232], ["O", 0.7811, 0.686, 0.6961], ["O", 0.1574, 0.3154, 0.9166], ["O", 0.3327, 0.9046, 0.53], ["O", 0.8246, 0.2831, 0.5442], ["Al", 0.0926, 0.1762, 0.9556], ["O", 0.8831, 0.9913, 0.7304], ["Al", 0.9904, 0.4557, 0.1179], ["O", 0.2603, 0.5245, 0.8484], ["O", 0.8761, 0.5463, 0.1768], ["Al", 0.1054, 0.4505, 0.8393], ["Al", 0.4191, 0.3997, 0.3653], ["O", 0.6037, 0.0549, 0.5606], ["Al", 0.0707, 0.8533, 0.0642], ["O", 0.8944, 0.2923, 0.7567], ["Al", 0.8164, 0.472, 0.481], ["O", 0.4533, 0.951, 0.0166], ["O", 0.5958, 0.8617, 0.4136], ["O", 0.0047, 0.1514, 0.6136], ["O", 0.6231, 0.9535, 0.8165], ["O", 0.4317, 0.0857, 0.7265], ["O", 0.6492, 0.5474, 0.2019], ["Al", 0.702, 0.9665, 0.4692], ["O", 0.0849, 0.4412, 0.2396], ["Al", 0.2566, 0.4669, 0.2133], ["O", 0.2071, 0.5865, 0.5873], ["O", 0.6924, 0.4424, 0.0219], ["O", 0.5887, 0.6372, 0.8522], ["Al", 0.773, 0.6447, 0.122], ["O", 0.8029, 0.3822, 0.3529], ["O", 0.6123, 0.9784, 0.1912], ["O", 0.5589, 0.2815, 0.5989], ["O", 0.9181, 0.1702, 0.9441], ["O", 0.9828, 0.8216, 0.8859], ["Al", 0.6108, 0.9997, 0.9664], ["Al", 0.4569, 0.9651, 0.1718], ["O", 0.0916, 0.6951, 0.0347], ["O", 0.6994, 0.4634, 0.5952], ["Al", 0.5545, 0.1837, 0.4751], ["Al", 0.0992, 0.3116, 0.3272], ["Al", 0.6014, 0.4972, 0.9172], ["Er", 0.6233, 0.6622, 0.3585], ["Al", 0.9119, 0.1733, 0.1037], ["Al", 0.7671, 0.9184, 0.1493], ["Al", 0.8213, 0.2179, 0.3951], ["O", 0.421, 0.452, 0.2231], ["O", 0.4266, 0.6902, 0.4267], ["O", 0.8219, 0.6714, 0.975], ["O", 0.057, 0.9676, 0.492], ["Al", 0.9768, 0.3204, 0.6141], ["O", 0.1867, 0.921, 0.9546], ["O", 0.0681, 0.1364, 0.1044], ["Al", 0.9152, 0.0047, 0.5727], ["Al", 0.2373, 0.6302, 0.0468], ["O", 0.6631, 0.1621, 0.361], ["O", 0.2476, 0.2997, 0.257], ["O", 0.2773, 0.4762, 0.4048], ["O", 0.8776, 0.3257, 0.1195], ["Al", 0.3209, 0.9746, 0.6713], ["Al", 0.3726, 0.2344, 0.6916], ["O", 0.7326, 0.7694, 0.211], ["Al", 0.0947, 0.9245, 0.8259], ["Al", 0.2792, 0.6294, 0.4511], ["O", 0.1537, 0.8856, 0.1947], ["O", 0.4343, 0.1162, 0.2035], ["O", 0.8421, 0.0589, 0.4417], ["O", 0.7293, 0.9093, 0.0022], ["Er", 0.7594, 0.2864, 0.9217], ["O", 0.1111, 0.3902, 0.6888], ["Al", 0.549, 0.429, 0.1277], ["O", 0.7906, 0.6297, 0.4505], ["Al", 0.0472, 0.5928, 0.6363], ["Al", 0.9466, 0.1369, 0.7754], ["O", 0.6771, 0.4271, 0.7965], ["Er", 0.3972, 0.6609, 0.7895], ["Er", 0.0232, 0.0202, 0.2794], ["O", 0.3819, 0.8706, 0.2785], ["O", 0.2445, 0.4722, 0.0607], ["Al", 0.763, 0.4159, 0.208], ["O", 0.6272, 0.3107, 0.1953], ["Al", 0.1398, 0.8444, 0.5398], ["Al", 0.6356, 0.1463, 0.1918], ["O", 0.0894, 0.0843, 0.8295], ["Al", 0.3246, 0.1738, 0.298], ["O", 0.5133, 0.5766, 0.6551], ["Al", 0.663, 0.5738, 0.7144], ["O", 0.8031, 0.8754, 0.5442], ["O", 0.9553, 0.4817, 0.5597], ["O", 0.9718, 0.2112, 0.3198], ["O", 0.3849, 0.3045, 0.8242], ["Al", 0.8473, 0.7289, 0.5594], ["O", 0.1896, 0.7516, 0.4128], ["O", 0.2562, 0.6426, 0.2046], ["Al", 0.2173, 0.4179, 0.5646], ["O", 0.4262, 0.2408, 0.4029], ["O", 0.0334, 0.5933, 0.7867], ["O", 0.3611, 0.3736, 0.5984], ["O", 0.2631, 0.1305, 0.6149], ["Al", 0.2379, 0.7866, 0.2661], ["O", 0.0034, 0.4868, 0.9674], ["O", 0.1193, 0.3046, 0.4844], ["Al", 0.316, 0.3969, 0.9292], ["O", 0.1952, 0.1005, 0.3668], ["O", 0.0089, 0.7339, 0.5774], ["Al", 0.5892, 0.0657, 0.72], ["O", 0.9363, 0.9037, 0.1383], ["O", 0.6468, 0.1473, 0.0221], ["O", 0.5417, 0.4751, 0.4279], ["Al", 0.1444, 0.1305, 0.5178], ["O", 0.3659, 0.8578, 0.779], ["Er", 0.7852, 0.8284, 0.8412], ["Al", 0.9779, 0.6492, 0.9269], ["O", 0.1632, 0.8987, 0.6872], ["O", 0.6817, 0.1891, 0.7651], ["O", 0.4674, 0.4441, 0.9936], ["O", 0.3462, 0.7251, 0.9728]]}, "run_times": ["r²SCAN and HSE06 on the channel's crystal in our DFT code (4 atoms): 11 s on 16 vCPUs (Intel Xeon).", "melt and quench of the insulator on the channel with PET-MAD, 10 runs (302 atoms): 884 to 2,356 s each on 16 vCPUs (AMD EPYC, Intel Xeon).", "r²SCAN relaxation of the stack in our DFT code, 10 runs (392 atoms): 350 to 906 s each on 16 vCPUs (Intel Xeon).", "melt, quench and vibrations of the glass with PET-MAD, on its energy's gradient, 6 runs (120 atoms): 4,378 to 6,152 s each on 4 vCPUs (AMD EPYC).", "r²SCAN relaxation of the glass in our DFT code, 6 runs (120 atoms): 99 to 386 s each on 16 vCPUs (AMD EPYC, Intel Xeon).", "levels of the glass in our DFT code, once with HSE06 and twice with dielectric-dependent PBE0, 6 runs (120 atoms): 188 to 374 s each on 16 vCPUs (AMD EPYC, Intel Xeon)."]}